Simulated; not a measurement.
{"property": "capture of carriers at a defect's level", "host": "wurtzite GaN", "formula": "GaN", "space_group": "P6_3mc", "defect": "Be on a site of Ga", "symbol": "Be_Ga", "level": "(0/-1)", "series": ["Capture at the levels of Be_Ga in wurtzite GaN", "Capture at the (0/-1) level of Be_Ga in wurtzite GaN, alone and with a neighbouring defect", "Capture at the (0/-1) level of defects on a site of Ga in wurtzite GaN", "Capture at the (0/-1) level of Be on a cation's site, in several hosts"], "method": "Every value is calculated by DFT, and not measured, in our plane-wave PAW DFT code. Each is under its method's name: the screened hybrid HSE06; DD-r²SCAN, which is r²SCAN with a share of 1/ε∞ = 0.184 of unscreened exact exchange; the middle-range hybrid HISS; or plain r²SCAN, whose gap is too narrow. The cell has 156 sites, on r²SCAN's lattice, with one mean-value k-point and smooth cutoffs centred on 480 eV (HSE06 and HISS) and 510 eV (DD-r²SCAN and r²SCAN). Each charge's start came from a search of many sites, shapes and spins in r²SCAN and HSE06, on an earlier build. HSE06 relaxed those starts. To find two states that a downhill path joins, one charge's structure is then given the other charge and relaxed. Each method relaxed both states at those spins, and followed each along the line through the minima, with closed shells kept unpolarised. Lower electronic states were searched for at both minima's structures, and not at the other points. The points take a looser SCF tolerance than the default, which moved a test's energy by under 0.2 meV. Where the carrier leaves its orbital on the defect, the difference of the two curves is extended as a straight line. Levels have Kumagai and Oba's correction (Phys. Rev. B 89, 195205), and count from that method's own band edges. The ions beyond the cell are added, as a second vibration that a point charge displaces, to the relaxation energies, Huang–Rhys factors, light, barriers and cross-sections. Cross-sections follow Alkauskas, Yan and Van de Walle (Phys. Rev. B 90, 075202), on each method's anharmonic curves. All take HSE06's electron–phonon coupling with the bands within 26 meV of the edge, uncorrected for the cell's charge, and a point charge's Sommerfeld factor at HSE06's harmonic mean mass. That analysis is by our own code. There is no spin–orbit coupling, dispersion term, vibrational entropy or narrowing of the gap by vibrations.", "lab_check": {"result": "This kind missed most of the marks that were set before it was compared with measurements. Only its levels passed. The figures are HSE06's, mostly for Si, Ge and GaN, and no gate oxide or silicon nitride was checked.", "levels": "Passed in HSE06 and DD-r²SCAN, and missed in the other two. 55 of 57 were found, and missed by 0.13 eV on average (10% of the gap), and by up to 0.67. DD-r²SCAN's missed by 0.13, HISS's by 0.18 and r²SCAN's by 0.28. Differences within a host missed by 0.14 eV, which is 90% of their mean size, though those over 0.2 eV had the right sign in 93% of pairs. The only three in oxides (Ga₂O₃ and ZnO) were all about 0.4 eV too shallow (34 to 71% of their depth). HSE06's gaps of GaN and AlN are 8% too narrow, and the other hybrids' 5 to 16% too wide. Oxides' gaps may be further off.", "relaxation_energies": "Missed. 20 were too large by 0.17 eV on average (53% of the measured mean), as an offset and not a factor, and the other hybrids' were larger still. In GaN about 0.07 eV of that comes from how the measured ones are defined. Changes within a host were good to 28%, and those over 0.1 eV had the right sign in 96% of pairs. Ten phonon energies were 37% too low, largely as they leave out the ions beyond the cell.", "light": "Missed. All 16 energies were too low, by 0.45 eV on average (17%; DD-r²SCAN's missed by 12% and HISS's by 11%) and by up to 1.3 in ZnO, though changes over 0.2 eV within a host all had the right sign. Ten widths in GaN were within 11% on average, but their order was unreliable.", "cross_sections": "Missed badly. 30 of 44 got a value. The 16 that release under three times their relaxation energy were off by a median factor of 10, and by up to 10⁵. The other 14 were off by a median factor of about 6,000, and by up to 10¹⁰ or more, nearly all too low, as were all 7 at attractive centres.", "barriers": "Missed. The cross-sections' own had a value for only 11, which missed by 0.02 eV on average, or as much as their size. Of the 16 classical barriers on the curves, 8 were under 0.1 eV, and the rest were 0.12 to 2.3 eV. So a high barrier or a small cross-section here doesn't show that the real capture is slow."}, "known_error": "A random sample, of 69 levels of 25 defects, was repeated in HSE06 in a cell about twice as large, at one k-point. In gaps over 2 eV the levels moved by 0.3% of the gap on average, the relaxation energies by 1.5% of their mean and the barriers by 5% of theirs. In narrower gaps those were 1.3%, 7% and 27%, the last mostly in a few cases. Cross-sections typically moved under twofold, but at worst by over 10⁵ (in Ge). By the later, fuller set of those repeats, about one in nine distances between the minima, and one in seven Huang–Rhys factors, moved by 10% or more. Searching 26 crossings in all coordinates changed their barriers by about 20% of their mean, and lowered 5 by over 0.1 eV. In a small cell, VASP's HSE06 repeated 172 sums of the two relaxation energies to 0.3% of their mean in the wider gaps, and to 0.5% in the narrower. In one more it ended in another electronic state, and was 55% higher. A barrier that rests on an extended curve is rough. Searching 61 defects again, with three times the random moves, found a lower state at 7 of their 183 stable charges (4%).", "definitions": "Q is the mass-weighted distance along the straight line from the higher charge's minimum (x = 0) to the lower's (x = 1). A charge's relaxation energy is its energy at the other's structure above its own minimum. Its phonon energy is from the cell's curvature along Q about that minimum, and its Huang–Rhys factor counts the phonons in its relaxation. A barrier on the curves is the least classical energy at which the two states meet, with the carrier at its band's edge. Tunnelling or a crossing off the line can make a real activation energy far lower, and a repulsive centre's field adds to it. Marcus's is (released − λ)²/4λ, for the mean relaxation energy λ, where the two are within twofold. A capture is inverted if it releases more than the final charge's relaxation energy. Light's energies are vertical ones, between the level and that band's edge. They're given where they lie in the gap and both charges keep the carrier on the defect, and don't show that it glows. A width is at half height, for a Gaussian. It takes one vibration along the line for all those in the cell, and so is narrower than they would give wherever soft and stiff ones both take part. A cross-section is for direct capture by many phonons alone, into one final structure, and is the coefficient over √(3kT/m), with the density-of-states mass. It leaves out capture through excited or hydrogen-like states, other vibrations, Auger capture and light, so a real one can be far larger. The carrier is taken to be in its band, though many oxides trap holes by themselves. A host's atom between the sites, with an empty site beside it, has sometimes just swung aside by about 1 Å, with its bonds whole. A small v is a vacancy.", "notes_with_values_in_HSE06_unless_they_name_another_method": ["Some of these results are doubtful; see the notes after them."], "band_gap_eV": {"HSE06": 3.21, "DD-r²SCAN": 3.69, "HISS": 4.06, "r²SCAN": 2.36}, "level_above_valence_band_eV": {"HSE06": 0.42, "DD-r²SCAN": 0.73, "HISS": 0.9, "r²SCAN": -0.06}, "distance_between_the_minima_u½Å": {"HSE06": 2.79, "DD-r²SCAN": 2.85, "HISS": 2.97, "r²SCAN": 2.33}, "longest_move_of_an_atom_Å": {"HSE06": 0.44, "DD-r²SCAN": 0.46, "HISS": 0.47, "r²SCAN": 0.39}, "part_of_each_relaxation_energy_from_ions_beyond_the_cell_eV": 0.14, "states": [{"charge": 0, "net_spin_μB": 1, "structure_in_HSE06": "One Be lies 0.44 Å from a 4-fold site of Ga, with 3 N at 1.71 Å.", "relaxation_is_a_rough_one_from_an_extended_curve_in": "HSE06, DD-r²SCAN, HISS and r²SCAN", "relaxation_energy_eV": {"HSE06": 0.86, "DD-r²SCAN": 1.05, "HISS": 1.23, "r²SCAN": 0.46}, "phonon_energy_meV": {"HSE06": 34, "DD-r²SCAN": 35, "HISS": 37, "r²SCAN": 23}, "Huang_Rhys_factor": {"HSE06": 23.0, "DD-r²SCAN": 27.0, "HISS": 31.0, "r²SCAN": 16.0}}, {"charge": -1, "net_spin_μB": 0, "structure_in_HSE06": "One Be lies on a 4-fold site of Ga, with 4 N at 1.83 to 1.84 Å.", "relaxation_energy_eV": {"HSE06": 1.21, "DD-r²SCAN": 1.24, "HISS": 1.29, "r²SCAN": 0.97}, "phonon_energy_meV": {"HSE06": 50, "DD-r²SCAN": 50, "HISS": 48, "r²SCAN": 51}, "Huang_Rhys_factor": {"HSE06": 23.0, "DD-r²SCAN": 24.0, "HISS": 25.0, "r²SCAN": 18.0}}], "electron_capture": {"reaction": "Be_Ga(0) + e⁻ → Be_Ga(-1)", "centre": "neutral", "energy_released_eV": {"HSE06": 2.8, "DD-r²SCAN": 2.96, "HISS": 3.16, "r²SCAN": 2.42}, "Marcus's_barrier_eV": {"HSE06": 0.74, "DD-r²SCAN": 0.72, "HISS": 0.71}, "emitted_light_eV": {"HSE06": 1.58, "DD-r²SCAN": 1.72, "HISS": 1.87, "r²SCAN": 1.45}, "its_width_at_0_K_eV": {"HSE06": 0.45, "DD-r²SCAN": 0.45, "HISS": 0.45, "r²SCAN": 0.49}, "direct_multiphonon_cross_section_at_300_K_cm²": {"HSE06": "under 1e-24", "DD-r²SCAN": "under 1e-24", "HISS": "under 1e-24", "r²SCAN": 7.5e-24}, "in_HSE06": {"coupling_eV_per_u½Å": 0.0074, "coupling_taken_at": "Be_Ga(0)", "Sommerfeld_factor_at_300_K": 1.0}}, "hole_capture": {"reaction": "Be_Ga(-1) + h⁺ → Be_Ga(0)", "centre": "attractive", "energy_released_eV": {"HSE06": 0.42, "DD-r²SCAN": 0.73, "HISS": 0.9, "r²SCAN": -0.06}, "barrier_rests_on_an_extended_curve_in": "HSE06, DD-r²SCAN, HISS and r²SCAN", "barrier_on_the_curves_eV": {"HSE06": 0.09, "DD-r²SCAN": 0.04, "HISS": 0.04}, "Marcus's_barrier_eV": {"HSE06": 0.09, "DD-r²SCAN": 0.04, "HISS": 0.03}, "absorbed_light_that_frees_the_carrier_eV": {"HSE06": 1.63, "DD-r²SCAN": 1.97, "HISS": 2.19, "r²SCAN": 0.92}, "doubts_on_the_cross_section": "The coupling along the line is very weak, as it is where symmetry forbids it, so other vibrations, or a band just past the edge, may carry the capture. An attractive centre often captures much faster through its hydrogen-like states.", "direct_multiphonon_cross_section_at_300_K_cm²": {"HSE06": 1e-17, "DD-r²SCAN": 6.5e-17, "HISS": 6.4e-17, "r²SCAN": 2e-19}, "its_range_among_the_hybrids_in_decades": 0.8, "in_HSE06": {"coupling_eV_per_u½Å": 0.0009, "coupling_taken_at": "Be_Ga(0)", "Sommerfeld_factor_at_300_K": 12.0, "coefficient_at_300_K_cm³_per_s": 1e-10, "cross_section_cm²": {"150 K": 7.5e-18, "450 K": 1.3e-17}, "its_activation_energy_near_300_K_eV": 0.02}}, "agreement_between_methods": {"the_level_lies": {"in the gap's lower half": "HSE06, DD-r²SCAN and HISS", "outside the gap": "r²SCAN"}, "the_lower_barrier_on_the_curves_is": {"the hole's": "HSE06, DD-r²SCAN, HISS and r²SCAN"}, "the_electron's_capture_is": {"inverted": "HSE06, DD-r²SCAN, HISS and r²SCAN"}, "the_hole's_capture_is": {"not inverted": "HSE06, DD-r²SCAN, HISS and r²SCAN"}, "range_of_λ_among_the_hybrids_as_percent_of_its_mean": 19}, "atoms_in_HSE06": {"orbital_that_takes_the_carrier": "By Löwdin's projections at x = 0.5 and one k-point, which can make like atoms differ, it has 51% on N4 (mostly p), and 10% on the half of the atoms that is furthest from the defect.", "bonds_and_near_distances_that_change_most_Å_from_0_to_-1": ["N4–Be1 2.647 → 1.838", "N3–Be1 1.715 → 1.830", "N2–Be1 1.713 → 1.828", "N1–Be1 1.713 → 1.827", "Ga1–N1 1.970 → 1.940", "Ga2–N3 1.970 → 1.940"], "columns": "atom | place at x = 0, in Å from the defect's middle | move to x = 1, in Å | moments at x = 0 and 1, in μB | Bader charges likewise", "nearest_atoms": ["Be1 | 0.00 0.00 0.00 | 0.00 0.00 0.45 | 0.02 0.00 | 1.72 1.72", "N1 | 1.48 0.85 -0.18 | 0.02 0.01 0.02 | 0.02 0.00 | -1.85 -1.80", "N2 | -1.48 0.85 -0.18 | -0.02 0.01 0.02 | 0.02 0.00 | -1.85 -1.80", "N3 | 0.00 -1.71 -0.18 | 0.00 -0.02 0.02 | 0.02 0.00 | -1.85 -1.80", "N4 | 0.00 0.00 2.65 | 0.00 0.00 -0.36 | 0.70 0.00 | -1.27 -1.79", "Ga1 | 1.58 0.91 -2.15 | -0.02 -0.01 0.05 | 0.00 0.00 | 1.68 1.68", "Ga2 | 0.00 -1.83 -2.15 | 0.00 0.02 0.05 | 0.00 0.00 | 1.68 1.68", "Ga3 | 1.64 0.95 3.05 | -0.09 -0.05 -0.06 | 0.02 0.00 | 1.69 1.68"]}, "curves_in_HSE06": {"columns": "x | Q in u½Å | the cell's energy in eV above its own minimum, of Be_Ga(0) | of Be_Ga(-1). Brackets mark a point that the curve leaves out, as one charge's electrons are changing their state there or before it, and a dash one that wasn't obtained.", "points": ["-1.46 | -4.08 | 2.597 | 5.165", "-1.08 | -3.01 | 1.399 | 3.766", "-0.72 | -2.00 | 0.608 | 2.666", "-0.39 | -1.09 | 0.176 | 1.849", "0.00 | 0.00 | 0.000 | 1.070", "0.25 | 0.70 | 0.061 | 0.674", "0.50 | 1.39 | 0.202 | 0.350", "0.75 | 2.09 | (0.284) | 0.107", "1.00 | 2.79 | (0.247) | 0.000", "1.30 | 3.63 | (0.526) | 0.300", "1.41 | 3.93 | (0.853) | 0.639", "1.56 | 4.34 | (1.668) | 1.475", "1.68 | 4.68 | (2.864) | 2.693"]}, "host_crystal": {"primitive_cell_Å": ["3.1839 0.0000 0.0000", "-1.5920 2.7574 0.0000", "0.0000 0.0000 5.1846"], "supercell_matrix": [[3, -1, 1], [-2, -3, 2], [1, -2, -2]], "nearest_image_Å": 12.6, "means_over_directions_in_r²SCAN": {"optical_permittivity": 5.43, "static_permittivity": 9.95, "mean_longitudinal_optical_phonon_meV": 91}, "masses_of_one_band_and_valley_in_HSE06": {"electron": {"density_of_states": 0.2, "harmonic_mean": 0.2}, "hole": {"density_of_states": 1.4, "harmonic_mean": 0.51}}}, "notes_on_the_results": {"notes_with_values_in_HSE06_unless_they_name_another_method": ["In r²SCAN the level lies outside the gap, so one of the two charges would give up its carrier to a band."]}, "run_times": ["HSE06 relaxation and search for lower electronic states in our DFT code (156 atoms): 21 s on one H200.", "HSE06 relaxation and search for lower electronic states in our DFT code, 2 runs (156 atoms): 21 s each on one H100.", "HSE06 in our DFT code: both charges' relaxations, the points of both curves, and the searches for lower electronic states (156 atoms): 181 s on one H200.", "HSE06 relaxation of the perfect supercell, and band edges in the primitive cell, in our DFT code (156 atoms): 19 s on one H200.", "HSE06 electron–phonon couplings with the band edges in our DFT code (156 atoms): 78 s on one H200.", "DD-r²SCAN in our DFT code: both charges' relaxations, the points of both curves, and the searches for lower electronic states (156 atoms): 206 s on one H200.", "DD-r²SCAN relaxation of the perfect supercell, and band edges in the primitive cell, in our DFT code (156 atoms): 17 s on one H200.", "HISS in our DFT code: both charges' relaxations, the points of both curves, and the searches for lower electronic states (156 atoms): 328 s on one H200.", "HISS relaxation of the perfect supercell, and band edges in the primitive cell, in our DFT code (156 atoms): 28 s on one H200.", "r²SCAN in our DFT code: both charges' relaxations, the points of both curves, and the searches for lower electronic states (156 atoms): 404 s on 32 vCPUs (AMD EPYC).", "r²SCAN relaxation of the perfect supercell, and band edges in the primitive cell, in our DFT code (156 atoms): 12 s on one H200."]}